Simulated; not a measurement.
{"material": "amorphous Si₆₇Zr₁₇Al₉Ca₇ oxynitride with 28% N", "nominal_atomic_percent": {"Al": 3.39, "Ca": 2.64, "N": 17.45, "O": 44.87, "Si": 25.25, "Zr": 6.41}, "how_its_cells_were_made": "The learned potential PET-MAD-S 1.6 cooled 6 melts of about 100 atoms (starting temperature 4000 to 4200 K) at 87 to 92 K/ps, with its pressure corrected to DFT's, to 45% of their starting temperature, and then to 300 K in a few ps. VASP, in r²SCAN+rVV10 without spin, then relaxed each glass's atoms and volume at 0 K. Springs kept the hot anions from pairing. So fast a quench leaves more disorder than a real glass has, and the composition may really crystallise or unmix.", "cell": "Number 3 of 6. One cell's values scatter about the glass's.", "atoms_in_the_cell": {"Al": 3, "Ca": 3, "N": 17, "O": 44, "Si": 25, "Zr": 6}, "structure": {"method": "A learned potential's quench, last relaxed in r²SCAN+rVV10 by our DFT code.", "cubic_cell_side_angstrom": 10.706, "positions_angstrom": {"Al": [[5.2, 3.23, 10.16], [2.6, 3.01, 0.77], [7.87, 4.23, 8.62]], "Ca": [[5.33, 9.97, 6.19], [7.76, 9.56, 2.85], [2.8, 6.54, 6.22]], "N": [[0.57, 6.68, 7.07], [4.15, 9.42, 0.06], [5.61, 10.65, 1.9], [2.32, 0.51, 9.22], [1.09, 0.14, 4.64], [2.42, 4.36, 2.07], [6.93, 10.7, 10.08], [7.62, 2.43, 8.15], [0.86, 8.52, 9.42], [3.52, 3.87, 10.17], [9.53, 6.17, 5.11], [4.43, 6.53, 0.22], [6.1, 4.68, 9.22], [0.77, 9.72, 7.25], [3.44, 1.4, 1.0], [8.55, 5.65, 7.59], [0.02, 6.06, 1.86]], "O": [[4.81, 8.1, 2.37], [5.65, 5.62, 6.7], [3.71, 5.99, 8.46], [7.12, 7.85, 6.49], [7.17, 7.63, 9.04], [4.72, 1.78, 5.95], [3.17, 10.69, 6.58], [9.11, 4.23, 9.88], [4.62, 7.76, 5.73], [10.0, 2.39, 4.41], [5.17, 1.7, 9.01], [7.67, 1.25, 5.32], [8.7, 7.2, 2.93], [8.33, 1.13, 2.51], [3.87, 4.06, 4.56], [10.06, 10.65, 9.32], [5.87, 2.59, 0.93], [1.68, 5.4, 4.42], [2.41, 7.67, 1.56], [9.69, 1.39, 6.89], [1.59, 10.12, 0.77], [9.28, 8.32, 8.0], [1.83, 2.65, 4.01], [0.47, 8.82, 2.93], [4.87, 2.01, 3.33], [7.13, 0.12, 7.53], [9.37, 7.66, 0.31], [6.71, 6.39, 4.42], [0.29, 1.22, 2.31], [3.24, 9.9, 3.37], [0.72, 3.61, 0.46], [10.52, 4.01, 6.68], [1.45, 1.77, 6.78], [9.49, 1.91, 0.29], [0.26, 2.65, 8.86], [1.82, 8.15, 4.83], [8.38, 4.56, 3.31], [6.78, 8.53, 0.67], [4.0, 3.72, 7.42], [6.45, 3.48, 4.78], [5.94, 9.6, 4.19], [7.79, 5.71, 1.01], [9.42, 10.04, 1.11], [1.76, 5.88, 10.49]], "Si": [[2.92, 0.04, 0.07], [2.46, 4.12, 3.73], [1.72, 9.46, 3.83], [10.02, 5.6, 6.67], [3.89, 7.92, 1.02], [4.99, 2.85, 4.74], [0.05, 2.53, 7.27], [0.6, 1.62, 3.87], [1.58, 0.09, 6.27], [9.61, 0.9, 1.52], [4.96, 1.54, 1.79], [9.13, 6.51, 1.45], [8.03, 7.25, 7.71], [8.07, 1.37, 6.86], [4.82, 9.57, 3.06], [0.93, 10.21, 8.95], [6.72, 1.12, 8.85], [5.96, 6.92, 5.76], [3.32, 5.55, 10.04], [8.23, 5.97, 4.04], [1.21, 5.1, 1.15], [4.91, 4.94, 7.95], [0.28, 8.14, 7.83], [5.82, 9.86, 0.38], [10.18, 3.11, 10.19]], "Zr": [[6.44, 6.52, 10.56], [3.5, 1.78, 7.65], [8.64, 9.39, 9.93], [0.72, 8.35, 0.76], [0.39, 6.88, 3.96], [8.07, 2.64, 3.87]]}}, "density": {"method": "The volume that VASP's r²SCAN+rVV10 gave after the learned potential's quench.", "known_error": "It was 4% from the measured density (root mean square) in 45 oxide glasses and dense films.", "g_per_cm3": 3.24}, "thermal_conductivity": {"method": "Calculated by the harmonic theory of Allen and Feldman, in r²SCAN+rVV10 without spin, by our plane-wave PAW DFT code. That relaxed the cell's atoms again at its volume, to 0.003 eV/Å, and found its force constants by perturbation theory, at 500 eV and Γ. They were interpolated to 4×4×4 wavevectors, with the long-ranged forces of the Born charges. A mode's diffusivity sums its couplings to the others by the heat flux, and we gave that sum's delta function a Gaussian's standard deviation of 1.5 meV, which is four spacings of the lower half of the modes. The modes have Bose–Einstein statistics, and the structure is frozen at every temperature. Anharmonicity, the long free paths of sound waves, any electrons' heat and a film's interfaces are left out.", "known_error": "It usually reads low, and it failed its check on films. For about 55 bulk oxide glasses at room temperature, it gave a median 0.8 of the measured value, and 0.65 to 1.1 for eight in ten. About a quarter of those were measured as diffusivities, which we multiplied by our own heat capacities. For 19 oxide and nitride films the median was 0.8 too, but that range was 0.5 to 1.6, and it predicted the changes between one laboratory's films no better than assuming none. In–Zn and In–Ga–Zn oxides read 0.45 to 0.75, and no oxide of Hf or Zr could be checked. Other temperatures are nearly unchecked, and the cold values can be much lower still, as Si₃N₄'s was at 100 K.", "at_300_k_w_per_m_k": 0.9, "along_x_y_and_z_at_300_k_w_per_m_k": [0.863, 0.875, 0.962], "by_temperature_w_per_m_k": {"100 K": 0.412, "150 K": 0.595, "200 K": 0.728, "250 K": 0.826, "300 K": 0.9, "400 K": 1.0, "500 K": 1.06, "600 K": 1.1}}, "dielectric_response": {"method": "Perturbation theory in r²SCAN+rVV10 by our DFT code, on a shifted 2×2×2 mesh, with the ions' part from the harmonic modes at Γ. One soft mode can dominate that part in a cell.", "known_error": "These weren't themselves checked against measurements. In 356 oxide cells both constants were a median 2% above those of a method in VASP, whose static constant erred by about 25% against measured oxides. That one was 1.6 to 1.8 times too high for five of nine films with much La or Zr, and only 0.4 to 0.6 of the four highest measured constants, those of Nb₂O₅, SrTa₂O₆, LaLuO₃ and a bismuth borate.", "electronic_dielectric_constant": 3.27, "static_dielectric_constant": 9.05, "mean_born_charges_e": {"Al": 2.65, "Ca": 2.5, "N": -2.31, "O": -1.96, "Si": 3.3, "Zr": 4.63}}, "run_times": ["r²SCAN+rVV10 relaxation, perturbation theory with a field and Allen–Feldman sums in our DFT code (98 atoms): 386 s on 16 vCPUs (AMD EPYC)."]}